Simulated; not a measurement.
{"formula": "K2Yb2BiP", "space_group": "P4mm", "property": "refractive index and optical absorption", "method": {"name": "r²SCAN+rVV10 by independent particles, moved to HSE06's gap, without excitons, local fields, phonons or spin–orbit coupling", "program": "dft"}, "notes": ["The remaining notes are on the crystal's structure and ground state.", "r²SCAN binds trivalent Yb too weakly, by about 0.6 eV for each Yb atom beyond its usual error, and divalent YbCl₂ by 0.4, in our tests against measurement.", "r²SCAN puts ytterbium's filled 4f states too high, so the real gap may be much wider than r²SCAN's.", "With spin–orbit coupling a gap in r²SCAN+rVV10 is usually too narrow, so it needn't be nearer the real one than the gap without."], "caution": "Some of these results are doubtful; see the notes after them.", "values": {"refractive_index_at_589_nm": null, "onset_of_direct_absorption_at_1_per_μm_eV": null}, "structure": {"cell": {"a": 5.062, "c": 8.076}, "sites": [["K", "1a", 0, 0, 0], ["K", "1b", 0.5, 0.5, 0.2552], ["Yb", "2c", 0.5, 0, 0.6554], ["Bi", "1a", 0, 0, 0.4217], ["P", "1b", 0.5, 0.5, 0.818]], "relaxed_in": "r²SCAN+rVV10", "starting_structure": "a calculated one from the Open Quantum Materials Database"}, "ground_state": {"method": "r²SCAN+rVV10", "program": "dft", "energy_above_hull_meV_per_atom": 132, "magnetic_order": "none"}, "notes_on_the_results": {"notes": ["The unshifted direct gap is under 0.15 eV. The dipoles grow as one over that gap, and a shift doesn't shrink them, so the absorption near the edge can be far too high. So none of the figures in these notes is given as a value.", "Optical spectrum by independent particles, in the DFT code with r²SCAN+rVV10, without excitons, local fields, phonons or spin–orbit coupling. Every transition is moved up by 1.29 eV, which makes the least direct gap 1.40 eV, as in HSE06. The band gap in HSE06 is 1.36 eV, and without phonons nothing is absorbed between the two.", "The transition across r²SCAN+rVV10's least direct gap, at M, is weak: its Kane energy 2|p|²/m is 0.06 eV, as a mean over polarisations (0.08 across c and 0.00 along c). That is summed over the 8 transitions within about 0.03 eV of the lowest. The first one at that point whose mean Kane energy is 1 eV or more lies 2.83 eV higher.", "Averaged over polarisations, absorption reaches 1 per μm (10⁴ cm⁻¹) at 1.42 eV, which is 0.06 eV above the band gap of 1.36 eV, and 10 per μm at 1.65 eV. At 589 nm (2.10 eV) it is 23 per μm.", "Some polarisation reaches 1 per μm at 1.42 eV, and at 1.50 eV all of them do, a spread of 0.08 eV. By axis, it is first reached at 1.42 eV across c and 1.50 eV along c.", "Up to 8 eV, the mean ε₂, smoothed by 0.1 eV, has peaks of 6.1 at 2.2 eV and 10 at 4.8 eV.", "With the ions held, the mean permittivity is 7.20 in the static limit, for a long-wave index of 2.68 and a birefringence of 0.184. At 589 nm the mean refractive index is 2.90 (2.95 across c and 2.82 along c), with a birefringence of 0.127. That photon's energy lies above the direct gap, so the index there is the real part of a complex one, and can change fast with the wavelength. The mean index doesn't rise from 656 nm to 486, where it is 3.01 and 2.33, so it has no Abbe number.", "Sunlight (AM1.5G) offers 34.4 mA/cm² above the band gap of 1.36 eV, of which a film 500 nm thick on a mirror, with no reflection at its front, absorbs 32.2. With only the radiative loss of a perfect absorber with that gap, the film's efficiency would be 31.4%.", "The shift exceeds the gap that it corrects, so the strength of the absorption near the edge is uncertain. With Bi, spin–orbit coupling could lower the edge by anything from almost nothing to about 1.2 eV, and no value from this spectrum is corrected for that. If p, d or f levels of Bi form a band edge, spin–orbit coupling mixes them, which can brighten a weak or forbidden transition, though not one that parity forbids, and can shrink the spread between polarisations. r²SCAN+rVV10 misplaces the f levels of Yb, so the transitions from or to them are unreliable.", "The remaining notes are on the crystal's structure and ground state.", "Spin–orbit coupling takes the ground state's density of states at the Fermi level from 0.00 to 9.39 per eV per atom."], "on_the_method": {"known_error": "Our tests don't cover a spectrum that fails its checks."}}, "run_times": {"this_property": ["HSE06 single point with band energies (6 atoms, 72 k-points, bands at 3 k-points): 70 s on 16 vCPUs (Intel Xeon).", "r²SCAN+rVV10 single point with independent-particle optics (6 atoms, 150 k-points, 75-point k-mesh for the optics, 89 bands, k·p interpolation between the k-points): 50 s on 4 vCPUs (Intel Xeon).", "r²SCAN+rVV10 single point with independent-particle optics (6 atoms, 150 k-points, 1 k-point for the optics, 19 empty bands): 49 s on 4 vCPUs (Intel Xeon).", "Together these used 25 vCPU-minutes."]}}